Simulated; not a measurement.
{"formula": "K3Ho3ZrSe8", "space_group": "R-3m", "property": "band gap", "method": {"name": "HSE06, without phonons or spin–orbit coupling", "program": "our DFT code", "known_error": "In our tests on six semiconductors with 4f electrons in the core, HSE06's gap was narrower than the measured one, mostly an edge of absorption, by 0.35 eV on average and by up to 0.6."}, "notes": ["Real 4f levels can lie within the gap, and absorb light below it.", "The remaining notes are on the crystal's structure and ground state.", "Ho is calculated as trivalent, with its 4f electrons held in the core, so their moment and levels are left out. Its PAW file is pslibrary's, regenerated with an added f projector that was set by agreement with VASP."], "structure": {"cell": {"a": 8.122, "c": 23.033}, "sites": [["K", "9d", 0.5, 0, 0.5], ["Ho", "9e", 0.5, 0, 0], ["Zr", "3a", 0, 0, 0], ["Se", "6c", 0, 0, 0.2645], ["Se", "18h", 0.1605, 0.8395, 0.0667]], "relaxed_in": "r²SCAN+rVV10", "starting_structure": "a calculated one from the Alexandria database"}, "values": {"band_gap_eV": 2.16, "gap_type": "direct", "valence_top_at": "Γ", "conduction_bottom_at": "Γ", "least_direct_gap_eV": 2.16}, "ground_state": {"method": "r²SCAN+rVV10", "program": "our DFT code", "energy_above_hull_meV_per_atom": 8, "band_gap_eV": 1.69, "magnetic_order_without_4f_moments": "none"}, "run_times": {"this_property": ["Our DFT code, HSE06 single point with band energies (15 atoms, 25 k-points, bands at 3 k-points): 3.0 min on 16 vCPUs (Intel Xeon)."]}}